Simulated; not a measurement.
{"formula": "K2Si4O9", "space_group": "P-1", "property": "band gap under pressure", "method": {"name": "r²SCAN, from cells of slightly less and more volume with the shape and atoms relaxed, at 0 K", "program": "dft", "known_error": "In our tests of r²SCAN on nine mostly stiff crystals without moments, the gap's dE/d ln V was on average 1.0 eV from the measured one and its dE/dP 7 meV per GPa, though a soft crystal's error per GPa can be many times that."}, "notes": ["The remaining notes are on the crystal's structure and ground state.", "The gap in r²SCAN is typically 20 to 30% too narrow, by our tests."], "values": {"gap_slope_with_pressure_meV_per_GPa": 108, "gap_slope_with_log_volume_eV": -2.55, "least_direct_gap_slope_with_log_volume_eV": -2.69, "hydrostatic_bulk_modulus_GPa": 23.5}, "structure": {"cell": {"a": 4.936, "b": 8.368, "c": 12.13, "alpha": 70.93, "beta": 89.74, "gamma": 89.05}, "sites": [["K", "2i", 0.2364, 0.4348, 0.1385], ["K", "2i", 0.2576, 0.9127, 0.6524], ["Si", "2i", 0.2048, 0.9418, 0.1459], ["Si", "2i", 0.2098, 0.6991, 0.3993], ["Si", "2i", 0.2842, 0.3174, 0.4462], ["Si", "2i", 0.2945, 0.8302, 0.9373], ["O", "2i", 0.0996, 0.2713, 0.5662], ["O", "2i", 0.1076, 0.9942, 0.86], ["O", "2i", 0.2317, 0.2052, 0.368], ["O", "2i", 0.2425, 0.8074, 0.0761], ["O", "2i", 0.2424, 0.5206, 0.3757], ["O", "2i", 0.2485, 0.6649, 0.9073], ["O", "2i", 0.2858, 0.8495, 0.2812], ["O", "2i", 0.3924, 0.1046, 0.0923], ["O", "2i", 0.4022, 0.7096, 0.5039]], "relaxed_in": "r²SCAN", "starting_structure": "a calculated one from the Materials Project"}, "ground_state": {"method": "r²SCAN", "program": "dft", "energy_above_hull_meV_per_atom": 0, "band_gap_eV": 5.2, "magnetic_order": "none"}, "notes_on_the_results": {"notes": ["With 2% less and more volume (steps of 0.02 in ln V), and the shape and atoms relaxed, the pressure changes by +0.52 and −0.43 GPa, which is a bulk modulus of 23.5 GPa. Each 1% of volume changes a by 0.30%, b by 0.34% and c by 0.44%, and the angles too.", "The r²SCAN gap changes by +55 meV when squeezed and by −47 meV when stretched, so dE/d ln V is −2.55 eV and dE/dP is 108.3 meV per GPa.", "The least direct gap changes by +57 meV when squeezed and by −51 meV when stretched, so its dE/d ln V is −2.69 eV and its dE/dP is 114.1 meV per GPa."]}, "run_times": {"this_property": ["r²SCAN relaxation in a fixed cell, 11 runs (30 atoms, 96 k-points): from 37 s (4 steps) to 73 s (8 steps) on 16 vCPUs (AMD EPYC), summing to 10 min.", "r²SCAN single point with band energies, 3 runs (30 atoms, 24 k-points, bands at 44 k-points): 13 to 17 s each on 16 vCPUs (AMD EPYC), summing to 44 s.", "Together these used 2.9 vCPU-hours."]}}